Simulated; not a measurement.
{"formula": "Na3AlP2", "space_group": "Ibam", "property": "effective masses", "method": {"name": "r²SCAN without spin–orbit coupling or phonons, as the bare bands' conductivity masses, averaged over each edge's carriers at 300 K", "program": "The DFT code and BoltzTraP2 26.3.1", "known_error": "In our tests against HSE06 with spin–orbit coupling, r²SCAN's mean masses were 8% off for the electrons of 12 semiconductors and 13% off for the holes of nine, which were mostly too light."}, "notes": ["A carrier's mass is the harmonic mean over directions.", "The distance to the next band is the least at one k-point, among the states within 0.1 eV of the edge.", "Coordinates of k are in the reciprocal axes of the conventional cell.", "The remaining notes are on the crystal's structure and ground state.", "The gap in r²SCAN is typically 20 to 30% too narrow, by our tests."], "structure": {"cell": {"a": 6.758, "b": 13.198, "c": 6.003}, "sites": [["Na", "4a", 0, 0, 0.25], ["Na", "8j", 0.1881, 0.3091, 0], ["Al", "4b", 0.5, 0, 0.25], ["P", "8j", 0.1975, 0.6013, 0]], "relaxed_in": "r²SCAN", "starting_structure": "a measured one from the Crystallography Open Database"}, "values": {"electron_mass_mₑ": 0.5, "electron_masses_by_direction_mₑ": {"along c": 0.39, "along a": 0.53, "along b": 0.65}, "electron_density_of_states_mass_mₑ": 0.81, "effective_density_of_conduction_states_at_300_K_per_cm3": 1.8e+19, "conduction_bottom_at": "near k = (0, 1, 0.27)", "distance_to_the_next_conduction_band_eV": 0.18, "hole_mass_mₑ": 1.7, "hole_masses_by_direction_mₑ": {"along c": 0.8, "along a": 2.4, "along b": 7.7}, "hole_density_of_states_mass_mₑ": 4.2, "effective_density_of_valence_states_at_300_K_per_cm3": 2.2e+20, "valence_top_at": "near k = (0.55, 0, 0)", "distance_to_the_next_valence_band_eV": 0.16}, "ground_state": {"method": "r²SCAN", "program": "dft", "energy_above_hull_meV_per_atom": 0, "magnetic_order": "none"}, "run_times": {"this_property": ["r²SCAN single point with band energies, 2 runs (12 atoms, 32 k-points): 6 s (bands at 2 k-points) and 11 s (bands at 48 k-points) on 4 vCPUs (AMD EPYC).", "r²SCAN single point with band energies, 5 runs (12 atoms, 32 k-points): from 8 s (bands at 109 k-points) to 17 s (bands at 320 k-points) on 16 vCPUs (AMD EPYC), summing to 68 s.", "BoltzTraP2, band interpolation and Boltzmann transport (12 atoms, 5 bands, 657 irreducible k-points): 17 s on 4 vCPUs (Intel Xeon).", "Together these used 20 vCPU-minutes."]}}